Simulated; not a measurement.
{"formula": "FePtInO6", "space_group": "P4_2nm", "property": "dielectric response", "method": {"name": "PBEsol+U (U = 3.5 eV on Fe and 2.5 eV on Pt) perturbation theory, at 0 K", "program": "dft", "known_error": "In our tests of PBEsol on magnetic insulators, nearly all with a U, the electronic permittivity was typically 17% above the measured one (17 crystals, whose mean errors ran from 5 to 40%), and the static one typically 15% off, mostly too high, and at worst by about 43% (19, many measured at room temperature), but no tested crystal had a moment on a 4d or 5d metal."}, "notes": ["The values leave out spin–orbit coupling.", "The remaining notes are on the crystal's structure and ground state.", "The magnetic orders were compared without spin–orbit coupling, which is strong on Pt, and can change which is lowest.", "r²SCAN+U can choose the wrong magnetic order, or give one to a crystal that really has none."], "caution": "The crystal's structure or ground state is in some doubt; see the notes after the results.", "structure": {"cell": {"a": 4.652, "c": 9.524}, "sites": [["Fe", "2a", 0, 0, 0], ["Pt", "2a", 0, 0, 0.3323], ["In", "2a", 0, 0, 0.6646], ["O", "4c", 0.1818, 0.1818, 0.1676], ["O", "4c", 0.1998, 0.1998, 0.4866], ["O", "4c", 0.2098, 0.2098, 0.8384]], "relaxed_in": "r²SCAN+U (U = 2.5 eV on Fe)", "starting_structure": "a calculated one from the Alexandria database"}, "values": {"static_permittivity": null, "electronic_permittivity": null, "ionic_permittivity": null, "refractive_index": null, "principal_refractive_indices": null, "birefringence": null, "reflectance_below_the_gap": null, "electronic_polarisability_Å3_per_formula_unit": null, "static_permittivity_tensor": null, "electronic_permittivity_tensor": null, "born_charges_e": null, "infrared_active_frequencies_cm-1": null, "permittivity_that_each_adds": null, "other_optical_frequencies_cm-1": null, "highest_polar_longitudinal_frequency_cm-1": null}, "ground_state": {"method": "r²SCAN+U", "program": "dft", "energy_above_hull_meV_per_atom": 189, "magnetic_order": "antiferromagnetic"}, "notes_on_the_results": {"notes": ["No permittivity is given. In r²SCAN+U the gap is under 0.3 eV, so the crystal was relaxed again in PBEsol+U, with a U of 3.5 eV on Fe and 2.5 eV on Pt. These results are for that crystal, and the structure that is given is the one from which it began. The new cell is 1.4% smaller, and its gap on the k-mesh is 0.07 eV. In PBEsol+U the crystal has no gap, so it screens a steady field completely.", "The remaining notes are on the crystal's structure and ground state.", "The ground state's band edges weren't searched for again with spin–orbit coupling, so its gap with that may be too wide.", "The crystal has moments on Pt, which has no U, and in our tests on such compounds so narrow a gap in r²SCAN+U was typically a seventh of HSE06's."]}, "run_times": {"this_property": ["PBEsol+U single point, 6 runs (36 atoms, 32 k-points, spin-polarised): 35 to 73 s each on 4 vCPUs (Intel Xeon), summing to 5.3 min.", "PBEsol+U single point (36 atoms, 243 k-points, spin-polarised): 57 s on 16 vCPUs (Intel Xeon).", "PBEsol+U search for the lowest filling of the orbitals (36 atoms, 9 k-points, spin-polarised, light settings): 2.5 min on 4 vCPUs (Intel Xeon).", "PBEsol+U relaxation (36 atoms, 100 k-points, spin-polarised, 6 steps): 50 s on 16 vCPUs (AMD EPYC).", "PBEsol+U single point with band energies, 3 runs (36 atoms, 243 k-points, spin-polarised): from 60 s (bands at 32 k-points) to 2.0 min (bands at 62 k-points) on 16 vCPUs (Intel Xeon), summing to 4.1 min.", "Together these used 2.1 vCPU-hours."]}}